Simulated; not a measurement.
{"formula": "Na4CoBr6", "space_group": "Cc", "property": "electric field gradients and quadrupole couplings", "method": {"name": "r²SCAN+U+rVV10 (U = 2.3 eV on Co)", "program": "dft", "known_error": "In our tests on 74 crystals, none a known magnet or with a U, 83 quadrupole couplings lay typically 10% from the measured ones, but small ones can be far off, and in four salts with nearly degenerate d orbitals Fe's Mössbauer splittings were mostly 1.6 to 3 times too large."}, "notes": ["The gradients are for atoms at rest. Vzz is the tensor's principal value of largest size. A coupling is the size of eQVzz/h, for the isotope's tabulated quadrupole moment Q (Stone, IAEA, INDC(NDS)-0833, 2021). A site's number counts its element's sites in the structure's order.", "The gradients are those of the magnetic state, whose order, uneven filling of the orbitals or slight distortion can give a site a gradient or an asymmetry that the structure's symmetry forbids. Where it makes a site's atoms differ, the largest is given. An NQR line leaves out the hyperfine field of that order, which would split it.", "The remaining notes are on the crystal's structure and ground state.", "In our tests on five chlorides and bromides, the gap in r²SCAN with a U was up to 1.5 eV too narrow.", "r²SCAN+U+rVV10 can choose the wrong magnetic order, or give one to a crystal that really has none."], "caution": "Some of these results are doubtful; see the notes after them.", "values": {"sites": {"Na1": {"Vzz_1e21_V_per_m2": -0.41, "asymmetry": 0.94, "isotope": "23Na", "quadrupole_coupling_size_MHz": 1.03, "highest_NQR_line_MHz": 0.588}, "Na2": {"Vzz_1e21_V_per_m2": 0.56, "asymmetry": 0.89, "isotope": "23Na", "quadrupole_coupling_size_MHz": 1.42, "highest_NQR_line_MHz": 0.797}, "Na3": {"Vzz_1e21_V_per_m2": -0.59, "asymmetry": 0.38, "isotope": "23Na", "quadrupole_coupling_size_MHz": 1.49, "highest_NQR_line_MHz": 0.762}, "Na4": {"Vzz_1e21_V_per_m2": 0.61, "asymmetry": 0.81, "isotope": "23Na", "quadrupole_coupling_size_MHz": 1.54, "highest_NQR_line_MHz": 0.848}, "Co": {"Vzz_1e21_V_per_m2": -0.94, "asymmetry": 0.34, "isotope": "59Co", "quadrupole_coupling_size_MHz": 9.52, "highest_NQR_line_MHz": 2.02}, "Br1": {"Vzz_1e21_V_per_m2": 14.8, "asymmetry": 0.19, "Vzz_axis": "towards a neighbouring Co", "isotope": "79Br", "quadrupole_coupling_size_MHz": 111, "highest_NQR_line_MHz": 55.6}, "Br2": {"Vzz_1e21_V_per_m2": 14.3, "asymmetry": 0.16, "Vzz_axis": "towards a neighbouring Co", "isotope": "79Br", "quadrupole_coupling_size_MHz": 107, "highest_NQR_line_MHz": 53.5}, "Br3": {"Vzz_1e21_V_per_m2": 14.7, "asymmetry": 0.19, "Vzz_axis": "towards a neighbouring Co", "isotope": "79Br", "quadrupole_coupling_size_MHz": 110, "highest_NQR_line_MHz": 55.4}, "Br4": {"Vzz_1e21_V_per_m2": -1.7, "asymmetry": 0.44, "Vzz_axis": "at 22° to its shortest bond (to Na)", "isotope": "79Br", "quadrupole_coupling_size_MHz": 12.7, "highest_NQR_line_MHz": 6.56}, "Br5": {"Vzz_1e21_V_per_m2": 18.0, "asymmetry": 0.19, "Vzz_axis": "towards a neighbouring Co", "isotope": "79Br", "quadrupole_coupling_size_MHz": 134, "highest_NQR_line_MHz": 67.6}, "Br6": {"Vzz_1e21_V_per_m2": -5.21, "asymmetry": 0.31, "isotope": "79Br", "quadrupole_coupling_size_MHz": 38.9, "highest_NQR_line_MHz": 19.8}}}, "structure": {"cell": {"a": 13.425, "b": 7.606, "c": 13.87, "beta": 110.24}, "sites": [["Na", "4a", 0, 0.1093, 0], ["Na", "4a", 0.1285, 0.3149, 0.335], ["Na", "4a", 0.2874, 0.3223, 0.6859], ["Na", "4a", 0.3482, 0.1264, 0.0027], ["Co", "4a", 0.0522, 0.2297, 0.7423], ["Br", "4a", 0.08, 0.4846, 0.6481], ["Br", "4a", 0.1499, 0.0075, 0.2011], ["Br", "4a", 0.1379, 0.304, 0.9215], ["Br", "4a", 0.3112, 0.2337, 0.4995], ["Br", "4a", 0.3647, 0.3123, 0.189], ["Br", "4a", 0.4491, 0.2944, 0.8815]], "relaxed_in": "r²SCAN+U+rVV10 (U = 2.3 eV on Co)", "starting_structure": "a calculated one from the Alexandria database"}, "ground_state": {"method": "r²SCAN+U+rVV10", "program": "dft", "energy_above_hull_meV_per_atom": 76, "magnetic_order": "antiferromagnetic"}, "notes_on_the_results": {"notes": ["By Löwdin's projections, Br1's p orbital along the axis of Vzz holds 1.80 electrons, and the two across it 1.92 each on average; Br3's p orbital along the axis of Vzz holds 1.79 electrons, and the two across it 1.93 each on average; Br5's p orbital along the axis of Vzz holds 1.77 electrons, and the two across it 1.93 each on average. These counts move charge from anions to cations, so they compare only between sites with like neighbours, and to about 0.03 electron. In our tests an imbalance of under 0.2 electron followed the gradient poorly.", "Where the asymmetry is near 1, Vzz's sign and axis say little.", "The remaining notes are on the crystal's structure and ground state.", "The crystal's relaxation moved far from the starting structure.", "The spins lie 7.6 Å or more apart and hardly couple, so they would be paramagnetic at all but the lowest temperatures.", "The electrons with a U may settle in several states, and this is the lowest that a search found in this cell."]}, "run_times": {"this_property": ["r²SCAN+U+rVV10 single point with electric field gradients (44 atoms, 50 k-points, spin-polarised): 7.3 min on 16 vCPUs (Intel Xeon).", "r²SCAN+U+rVV10 single point (44 atoms, 50 k-points, spin-polarised): 9.3 min on 16 vCPUs (Intel Xeon).", "Together these used 4.4 vCPU-hours."]}}